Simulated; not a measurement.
{"formula": "PaBe13", "space_group": "Fm-3c", "property": "Bader charges", "method": {"name": "r²SCAN, with Bader's analysis of the density", "program": "our DFT code", "known_error": "In our tests on over 100 crystals, our DFT code's and VASP's mean charges of an element differed by 0.01 e in the median, and by about 0.3 e at most, in perchlorates, where our DFT code's match a calculation with all the electrons."}, "notes": ["Sites are numbered by element in the order of the structure's list, and are given only where an element's atoms differ by 0.05 e or more.", "A Bader charge is not an oxidation state: in a salt it's usually smaller, and in an alloy it also counts how the atoms share the space.", "Our own script averages the atoms' charges, and gives any maximum of the density on a bond between two like atoms of a non-metal or metalloid to those atoms.", "Electrons between the atoms, as in an electride, count as an atom's unless the density has a maximum there.", "The values leave out spin–orbit coupling.", "The remaining notes are on the crystal's structure and ground state.", "Few compounds of Pa have been made, so a missing competing phase is likelier than usual.", "DFT can miss strong correlation in the 5f bands of protactinium, so the real states at the Fermi level may be quite different."], "values": {"mean_charges_e": {"Pa": 1.39, "Be": -0.11}, "charges_of_unlike_sites_e": {"Be1": -7.96, "Be2": 0.55}, "mean_basin_volumes_Å3": {"Pa": 21.0, "Be": 8.6}}, "structure": {"cell": {"a": 10.203}, "sites": [["Pa", "8a", 0.25, 0.25, 0.25], ["Be", "8b", 0, 0, 0], ["Be", "96i", 0, 0.1152, 0.1758]], "relaxed_in": "r²SCAN", "starting_structure": "a calculated one from the Materials Project"}, "ground_state": {"method": "r²SCAN", "program": "our DFT code", "energy_above_hull_meV_per_atom": 0, "magnetic_order": "none"}, "run_times": {"this_property": ["Our DFT code, r²SCAN single point with Bader charges (28 atoms, 7×7×7 k-mesh): 6.0 min on 4 vCPUs (AMD EPYC)."]}}